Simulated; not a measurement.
{"formula": "C12H11FeNO5S", "space_group": "P-1", "property": "spin–orbit splittings at the band edges", "method": {"name": "r²SCAN with spin–orbit coupling", "program": "dft", "known_error": "In our tests on 11 semiconductors with no atom heavier than tellurium, r²SCAN's split-off energies were typically 5% under the measured ones (in Carrier and Wei, arXiv:cond-mat/0403409), while its gaps are usually too narrow, and its spin splittings have had only one test against measurement (Sakano et al., arXiv:1205.3005)."}, "notes": ["The bands, and so the gap, were made self-consistent with spin–orbit coupling, with no atom moved.", "The crystal has an inversion, which with time reversal keeps every level twofold, so no band's spins are split.", "Coordinates of k are in the reciprocal axes of the conventional cell.", "The remaining notes are on the crystal's structure and ground state.", "In a crystal of molecules, the gap in r²SCAN+rVV10 was typically 35 to 45% narrower than by G₀W₀ in our tests."], "structure": {"cell": {"a": 7.618, "b": 8.025, "c": 10.784, "alpha": 99.23, "beta": 104.4, "gamma": 93.67}, "sites": [["N", "2i", 0.0671, 0.2401, 0.3553], ["H", "2i", 0.0773, 0.6277, 0.9273], ["H", "2i", 0.1284, 0.6691, 0.3506], ["H", "2i", 0.1788, 0.227, 0.6737], ["H", "2i", 0.2509, 0.5749, 0.8021], ["H", "2i", 0.3054, 0.6264, 0.5687], ["H", "2i", 0.3118, 0.7971, 0.8318], ["H", "2i", 0.3751, 0.0539, 0.5188], ["H", "2i", 0.3657, 0.7734, 0.0694], ["H", "2i", 0.4581, 0.2634, 0.5236], ["H", "2i", 0.4514, 0.3523, 0.905], ["H", "2i", 0.484, 0.7556, 0.2302], ["Fe", "2i", 0.1668, 0.178, 0.206], ["C", "2i", 0.0784, 0.9647, 0.1798], ["C", "2i", 0.0729, 0.6964, 0.4339], ["C", "2i", 0.0988, 0.2476, 0.5803], ["C", "2i", 0.0989, 0.7074, 0.6603], ["C", "2i", 0.1674, 0.219, 0.4721], ["C", "2i", 0.1724, 0.672, 0.5548], ["C", "2i", 0.1965, 0.6973, 0.7973], ["C", "2i", 0.2645, 0.1306, 0.0754], ["C", "2i", 0.3047, 0.5322, 0.1188], ["C", "2i", 0.3486, 0.1626, 0.4695], ["C", "2i", 0.3683, 0.1199, 0.3295], ["C", "2i", 0.4323, 0.6878, 0.1304], ["O", "2i", 0.0409, 0.8208, 0.1672], ["O", "2i", 0.0749, 0.7219, 0.879], ["O", "2i", 0.1888, 0.4728, 0.0167], ["O", "2i", 0.3315, 0.0932, -0.0078], ["O", "2i", 0.5049, 0.0613, 0.312], ["S", "2i", 0.341, 0.4417, 0.2587]], "relaxed_in": "r²SCAN+rVV10", "starting_structure": "a measured one from the Crystallography Open Database"}, "values": {"r²SCAN_gap_without_the_coupling_eV": 2.9, "r²SCAN_gap_with_the_coupling_eV": 2.9, "valence_top_at": "near k = (−0.38, 0.33, 0.29)", "conduction_bottom_at": "zone-boundary point k = (0, 0.5, −0.5)", "valence_spin_splitting_meV": 0, "valence_spin_splitting_coefficient_α_eV_Å": 0, "conduction_spin_splitting_meV": 0, "conduction_spin_splitting_coefficient_α_eV_Å": 0}, "ground_state": {"method": "r²SCAN+rVV10", "program": "dft", "energy_above_hull_meV_per_atom": 250, "magnetic_order": "none"}, "notes_on_the_results": {"notes": ["Without the coupling, neither edge is a threefold level that lies clear of the other bands, so no split-off energy is given.", "The remaining notes are on the crystal's structure and ground state.", "Its volume ends 5% smaller than in the measured structure from which it began. The calculation leaves out thermal and zero-point expansion."]}, "run_times": {"this_property": ["r²SCAN single point, 2 runs (62 atoms): 7 s (18 k-points) and 21 s (72 k-points) on 16 vCPUs (AMD EPYC).", "r²SCAN single point with band energies, 2 runs (62 atoms, 18 k-points): 19 s (bands at 82 k-points) and 31 s (bands at 45 k-points) on 16 vCPUs.", "r²SCAN+SOC single point with band energies (62 atoms, 18 k-points, with a search for the band edges over many further k-points): 32 s on 16 vCPUs (AMD EPYC).", "Together these used 29 vCPU-minutes."]}}